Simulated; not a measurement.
{"formula": "C12H8Cl2N2O2Os", "space_group": "Pc", "property": "electric field gradients and quadrupole couplings", "method": {"name": "r²SCAN+rVV10", "program": "dft", "known_error": "These runs use's own PAW data, which differ from the ground state's."}, "notes": ["The gradients are for atoms at rest. Vzz is the tensor's principal value of largest size. A coupling is the size of eQVzz/h, for the isotope's tabulated quadrupole moment Q (Stone, IAEA, INDC(NDS)-0833, 2021). A site's number counts its element's sites in the structure's order.", "Spin–orbit coupling is left out, which can move the gradients at and beside Os. In our tests it moved some heavy elements' by next to nothing, and Bi's in Bi₂Se₃ by over half.", "We haven't compared a gradient at Os with measurement, so the known error doesn't cover it.", "Our tests had no ²H, and no ¹⁴N in a molecule. Where water or a CH₃, NH₃ or NH₄ group turns, a measured coupling is an average, and can be far smaller.", "The remaining notes are on the crystal's structure and ground state.", "In a crystal of molecules, the gap in r²SCAN+rVV10 was typically 35 to 45% narrower than by G₀W₀ in our tests."], "caution": "Some of these results are doubtful; see the notes after them.", "values": {"sites": {"N1": {"Vzz_1e21_V_per_m2": -4.7, "asymmetry": 0.08, "isotope": "14N", "quadrupole_coupling_size_MHz": 2.32, "highest_NQR_line_MHz": 1.79}, "N2": {"Vzz_1e21_V_per_m2": -4.71, "asymmetry": 0.06, "isotope": "14N", "quadrupole_coupling_size_MHz": 2.33, "highest_NQR_line_MHz": 1.78}, "H1": {"Vzz_1e21_V_per_m2": 2.68, "asymmetry": 0.09, "isotope": "2H", "quadrupole_coupling_size_MHz": 0.185, "highest_NQR_line_MHz": 0.143}, "H2": {"Vzz_1e21_V_per_m2": 2.7, "asymmetry": 0.08, "isotope": "2H", "quadrupole_coupling_size_MHz": 0.186, "highest_NQR_line_MHz": 0.144}, "H3": {"Vzz_1e21_V_per_m2": 2.71, "asymmetry": 0.06, "isotope": "2H", "quadrupole_coupling_size_MHz": 0.187, "highest_NQR_line_MHz": 0.143}, "H4": {"Vzz_1e21_V_per_m2": 2.76, "asymmetry": 0.07, "isotope": "2H", "quadrupole_coupling_size_MHz": 0.191, "highest_NQR_line_MHz": 0.146}, "H5": {"Vzz_1e21_V_per_m2": 2.75, "asymmetry": 0.03, "isotope": "2H", "quadrupole_coupling_size_MHz": 0.19, "highest_NQR_line_MHz": 0.144}, "H6": {"Vzz_1e21_V_per_m2": 2.77, "asymmetry": 0.03, "isotope": "2H", "quadrupole_coupling_size_MHz": 0.192, "highest_NQR_line_MHz": 0.145}, "H7": {"Vzz_1e21_V_per_m2": 2.74, "asymmetry": 0.05, "isotope": "2H", "quadrupole_coupling_size_MHz": 0.189, "highest_NQR_line_MHz": 0.144}, "H8": {"Vzz_1e21_V_per_m2": 2.72, "asymmetry": 0.05, "isotope": "2H", "quadrupole_coupling_size_MHz": 0.188, "highest_NQR_line_MHz": 0.143}, "Os": {"Vzz_1e21_V_per_m2": 36.6, "asymmetry": 0.07, "Vzz_axis": "at 90° to its shortest bond (to C)", "isotope": "189Os", "quadrupole_coupling_size_MHz": 762, "highest_NQR_line_MHz": 381}, "C1": {"Vzz_1e21_V_per_m2": 3.35, "asymmetry": 0.94}, "C2": {"Vzz_1e21_V_per_m2": 3.31, "asymmetry": 0.92}, "C3": {"Vzz_1e21_V_per_m2": -6.4, "asymmetry": 0.19}, "C4": {"Vzz_1e21_V_per_m2": -6.44, "asymmetry": 0.17}, "C5": {"Vzz_1e21_V_per_m2": 3.4, "asymmetry": 0.2}, "C6": {"Vzz_1e21_V_per_m2": 4.34, "asymmetry": 0.04}, "C7": {"Vzz_1e21_V_per_m2": 3.42, "asymmetry": 0.19}, "C8": {"Vzz_1e21_V_per_m2": 4.16, "asymmetry": 0.03}, "C9": {"Vzz_1e21_V_per_m2": -2.48, "asymmetry": 0.9}, "C10": {"Vzz_1e21_V_per_m2": -2.45, "asymmetry": 0.86}, "C11": {"Vzz_1e21_V_per_m2": 3.46, "asymmetry": 0.07}, "C12": {"Vzz_1e21_V_per_m2": 3.55, "asymmetry": 0.11}, "O1": {"Vzz_1e21_V_per_m2": 1.31, "asymmetry": 0.74, "isotope": "17O", "quadrupole_coupling_size_MHz": 0.812, "highest_NQR_line_MHz": 0.224}, "O2": {"Vzz_1e21_V_per_m2": 1.04, "asymmetry": 0.76, "isotope": "17O", "quadrupole_coupling_size_MHz": 0.641, "highest_NQR_line_MHz": 0.176}, "Cl1": {"Vzz_1e21_V_per_m2": 21.9, "asymmetry": 0.01, "isotope": "35Cl", "quadrupole_coupling_size_MHz": 43.2, "highest_NQR_line_MHz": 21.6}, "Cl2": {"Vzz_1e21_V_per_m2": 22.0, "asymmetry": 0.02, "isotope": "35Cl", "quadrupole_coupling_size_MHz": 43.4, "highest_NQR_line_MHz": 21.7}}}, "structure": {"cell": {"a": 8.1, "b": 6.789, "c": 12.966, "beta": 113.48}, "sites": [["N", "2a", 0, 0.0604, 0], ["N", "2a", 0.0127, 0.3949, 0.8987], ["H", "2a", 0.1355, 0.1698, 0.6045], ["H", "2a", 0.165, 0.3873, 0.3664], ["H", "2a", 0.55, 0.1148, 0.8725], ["H", "2a", 0.5602, 0.3808, 0.8019], ["H", "2a", 0.5596, 0.1941, 0.4717], ["H", "2a", 0.5928, 0.3064, 0.2196], ["H", "2a", 0.8614, 0.3414, 0.5929], ["H", "2a", 0.9057, 0.1878, 0.2492], ["Os", "2a", 0.231, 0.2175, 0.0056], ["C", "2a", 0.0046, 0.109, 0.5543], ["C", "2a", 0.03, 0.4357, 0.351], ["C", "2a", 0.3971, 0.0388, 0.0993], ["C", "2a", 0.4174, 0.3721, 1.0017], ["C", "2a", 0.6788, 0.052, 0.9251], ["C", "2a", 0.6841, 0.1229, 0.4813], ["C", "2a", 0.6931, 0.4334, 0.8156], ["C", "2a", 0.7121, 0.3902, 0.268], ["C", "2a", 0.8389, 0.1421, 0.9361], ["C", "2a", 0.8458, 0.3278, 0.881], ["C", "2a", 0.8496, 0.2045, 0.5476], ["C", "2a", 0.8826, 0.3243, 0.2845], ["O", "2a", 0.4967, 0.076, 0.6566], ["O", "2a", 0.5334, 0.4684, 0.9996], ["Cl", "2a", 0.2025, 0.0428, 0.8379], ["Cl", "2a", 0.2103, 0.4064, 0.1573]], "relaxed_in": "r²SCAN+rVV10", "starting_structure": "a measured one from the Crystallography Open Database"}, "ground_state": {"method": "r²SCAN+rVV10", "program": "dft", "energy_above_hull_meV_per_atom": 218, "magnetic_order": "none"}, "notes_on_the_results": {"notes": ["Among the atoms of Os, Vzz lies along 2 different directions.", "By Löwdin's projections in the DFT code, Os's d orbitals hold 6.61 electrons, and dxy + dx²−y² − (dxz + dyz)/2 − dz² is −0.11, with z along the axis of Vzz. These counts move charge from anions to cations, so they compare only between sites with like neighbours, and to about 0.03 electron. A positive imbalance makes Vzz more positive, but uneven p orbitals, which aren't counted, often outweigh it.", "Where the asymmetry is near 1, Vzz's sign and axis say little."]}, "run_times": {"this_property": ["r²SCAN+rVV10 single point with electric field gradients (54 atoms, 60 k-points): 74 s on 4 vCPUs (Intel Xeon).", "r²SCAN+rVV10 single point (54 atoms, 60 k-points): 60 s on 16 vCPUs (Intel Xeon).", "Together these used 21 vCPU-minutes."]}}